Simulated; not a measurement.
{"formula": "Pt7Sb", "space_group": "Fm-3m", "property": "electron–phonon coupling and superconductivity", "method": {"name": "Harmonic phonons and their coupling to the electrons by linear response in PBEsol, with spin–orbit coupling, and then the isotropic Eliashberg equations, with an assumed μ* of 0.13, the conventional value (arXiv:cond-mat/9604124), which we take at the phonons' root mean square energy", "program": "dft", "known_error": "In our tests on 11 heavy superconductors it gave 0.4 to 3.4 times the measured transition temperatures, and typically 0.8 times."}, "notes": ["The mesh of phonons stands for a supercell 11 Å wide. The electrons' smearing of 0.4 eV, with which the phonons were calculated, can hide a weak charge-density wave. For the sums over the Fermi surface, the phonons and their coupling were interpolated onto a much denser mesh.", "Our own script gets the gap at 0 K, which is Δ and not 2Δ, from the isotropic transition by Mitrović's fit, the coherence length from that gap, and the penetration depth from λ and the plasma energy, as means over directions for a crystal without defects.", "It's in PBEsol since we don't run r²SCAN's linear response with spin–orbit coupling."], "caution": "Some of these results are doubtful; see the notes after them.", "structure": {"cell": {"a": 7.985}, "sites": [["Pt", "4a", 0, 0, 0], ["Pt", "24d", 0, 0.25, 0.25], ["Sb", "4b", 0.5, 0.5, 0.5]], "relaxed_in": "r²SCAN", "starting_structure": "a calculated one from the Materials Project"}, "values": {"electron_phonon_coupling_lambda": 0.46, "lambda_by_the_element_that_moves": {"Pt": 0.42, "Sb": 0.04}, "three_lowest_branches_share_of_lambda_percent": 31, "most_strongly_coupled_share_of_the_zone_that_gives_half_of_lambda_percent": 41, "superconducting_temperature_K": 0.44, "superconducting_temperature_at_other_mu_star_K": {"0.10": 0.84, "0.16": 0.2}, "superconducting_temperature_anisotropic_K": 0.5, "superconducting_temperature_by_mcmillans_formula_K": 0.52, "superconducting_temperature_by_allen_and_dynes_formula_K": 0.53, "superconducting_gap_meV": 0.068, "london_penetration_depth_nm": 74, "coherence_length_nm": 490, "sommerfeld_coefficient_with_phonon_enhancement_mJ_per_K2_per_mol_of_formula_units": 31, "states_of_both_spins_at_fermi_level_per_eV_per_atom": 1.13, "plasma_energy_eV": 3.2, "root_mean_square_fermi_speed_1e6_m_per_s": 0.23, "coupling_weighted_logarithmic_mean_phonon_energy_meV": 9.0, "coupling_weighted_root_mean_square_phonon_energy_meV": 11, "lambda_times_mean_square_phonon_energy_meV2": 56, "phonon_energy_below_which_half_of_lambda_lies_meV": 9.6, "highest_phonon_energy_meV": 23}, "ground_state": {"method": "r²SCAN", "program": "dft", "energy_above_hull_meV_per_atom": 34, "magnetic_order": "none"}, "notes_on_the_results": {"notes": ["The values aren't for the structure given, but for the one to which it relaxes again in PBEsol without spin–orbit coupling, where its volume is 1.6% smaller.", "The anisotropic transition temperature is from equations that let the gap vary over the Fermi surface, and follow the density of states away from the Fermi level. At a quarter of that temperature, the middle 90% of the states at the Fermi level have gaps of 0.057 to 0.092 meV, a spread of 48% of their mean. With a transition under 1 K, that spread is unsure, and isn't among the values.", "With an eighth of the points on the mesh for the Fermi surface, λ comes out 3% higher, and the transition within 0.1 K. The full mesh's density of states is within 3% of the converged one. The phonons' own mesh wasn't refined."]}, "run_times": {"this_property": ["PBEsol single point, 2 runs (8 atoms): 5 s (4×4×4 k-mesh) and 5 s (9×9×9 k-mesh) on 4 vCPUs.", "PBEsol relaxation (8 atoms, 7×7×7 k-mesh, 5 steps): 12 s on 4 vCPUs (Intel Xeon Platinum 8175M).", "PBEsol+SOC DFPT electron–phonon coupling with its ground state, Boltzmann resistivity and Eliashberg equations (8 atoms, 6×6×6 k-mesh, 2×2×2 q-mesh, 16×16×16 fine k- and q-mesh): 2.5 h on 60 vCPUs (Intel Xeon).", "Together these used 149 vCPU-hours."]}}